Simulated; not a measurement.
{"formula": "Pa5Zr", "space_group": "C2/m", "property": "optical response and colour of a metal", "method": {"name": "r²SCAN", "program": "dft", "known_error": "In our tests on 21 metals, its reflectance near 633 nm missed the measured one by 4 percentage points in the median, but by 19 to 28 in copper, TiN and AuAl₂, and in an earlier test by 38 in VN."}, "notes": ["The spectrum is that of independent particles, without local fields or spin–orbit coupling. The free electrons' damping isn't calculated, but taken as 0.1 eV. The transitions between bands are smeared by 0.1 eV, and their lifetimes, which would smooth peaks and dips, are left out.", "A reflectance is a flat surface's at normal incidence, and the colour is that of its mirror reflection in daylight. They and ε are means over polarisations. The film is free-standing and has that mean ε, and the sunlight is AM1.5G. The sphere is far smaller than the wavelength, and a value for a range is a mean over photon energy.", "Correlation, which makes the electrons of a narrow f band heavier, is left out, so the real plasma energies are probably lower. r²SCAN misplaces the f levels of Pa, so the transitions from or to them are unreliable.", "The lowest plasmon is taken as the first energy at which ε₁ rises through zero with an ε₂ under 2, or under 5 if that zero is sharp. The strongest peak of energy loss can lie far higher. Over 8 eV ε₁ often grazes zero, so the plasmon can be many eV wide, and another zero could have counted. Its energy hasn't been tested against measurement.", "The remaining notes are on the crystal's structure and ground state.", "Few compounds of Pa have been made, so a missing competing phase is likelier than usual.", "DFT can miss strong correlation in the 5f bands of protactinium, so the real states at the Fermi level may be quite different."], "structure": {"cell": {"a": 12.192, "b": 3.182, "c": 7.889, "beta": 108.41}, "sites": [["Pa", "2a", 0, 0, 0], ["Pa", "4i", 0.3278, 0, 0.6673], ["Pa", "4i", 0.3307, 0, 0.1621], ["Zr", "2c", 0, 0, 0.5]], "relaxed_in": "r²SCAN", "starting_structure": "a calculated one from the Alexandria database"}, "values": {"unscreened_plasma_energy_of_free_electrons_eV": 4.84, "least_unscreened_plasma_energy_over_polarisations_eV": 3.79, "polarisation_of_plasmon_and_onset": "in the direction in which the crystal conducts best", "lowest_plasmon_eV": 14.28, "interband_onset_eV": null, "reflectance_percent": {"450 nm": 67, "550 nm": 72, "633 nm": 75, "650 nm": 76}, "permittivity_at_633_nm": {"ε1": -23, "ε2": 34}, "interband_ε2": {"0.5 eV": 209, "0.75 eV": 120, "1 eV": 91, "1.25 eV": 72, "1.5 eV": 54, "2 eV": 32, "3 eV": 19, "5 eV": 10}, "plasmonic_quality_−ε1/ε2_at_633_nm": 0.68, "colour_CIELAB": {"L*": 88, "a*": 0, "b*": 4, "C*": 4}, "sunlight_absorbed_by_an_opaque_piece_percent": 24, "daylight_through_a_10_nm_film_percent": 12, "width_of_hyperbolic_range_eV": 0.0, "absorption_of_a_small_sphere_in_water_um2_per_um3": {"400 to 700 nm": 9.2, "700 to 1350 nm": 1.9}, "mean_interband_ε2_from_800_to_2500_nm": 99}, "ground_state": {"method": "r²SCAN", "program": "dft", "energy_above_hull_meV_per_atom": 14, "magnetic_order": "none"}, "notes_on_the_results": {"notes": ["The free electrons' plasma energy is 4.84 eV (5.9 along b, 4.6 at 54° from c and 3.8 at 36° from a). The plasmon is given for light polarised in the direction in which the crystal conducts best. With the transitions between bands, the lowest plasmon lies at 14.28 eV, where that polarisation's ε₁ rises through zero and ε₂, with the free electrons' part, is 0.67.", "For light polarised in the direction in which the crystal conducts best, the ε₂ of the transitions between bands is already over 1 at 0.3 eV, the lowest energy that is looked at, so no onset is given. A clear window, in which it stays under 1 just above the plasmon, is looked for only where the plasmon lies under 5 eV.", "At 633 nm, depending on the polarisation, the reflectance runs from 74 to 77%, a contrast of 3 points.", "The absorption of a small sphere of it in water has no strong, clear peak between 0.5 and 5 eV, but rises to 44 μm² per μm³ by 5 eV. The sphere's plasmon needs ε₁ near −3.5 and a small ε₂."]}, "run_times": {"this_property": ["r²SCAN single point with independent-particle optics (6 atoms, 480 k-points, 147 bands, k·p interpolation between the k-points): 3.5 min on 4 vCPUs (Intel Xeon)."]}}